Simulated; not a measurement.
{"formula": "Ba2CuO2I", "space_group": "P2_1/m", "property": "large polarons", "method": {"name": "r²SCAN+rVV10, by Fröhlich's model and Feynman's solution of it, from the band masses, the Born charges and the vibrations at Γ, with the response to a field in r²SCAN", "program": "dft", "known_error": "In our tests on six simple semiconductors and halides, the electrons' coupling lay within 20% of the value that follows from measurements in five (listed by Devreese, arXiv:cond-mat/0004497) and was half of it in CuCl (whose measured phonon we took from memory), and holes, edges of d or f bands and compounds of Pb, Bi or Po weren't tested."}, "notes": ["Spin–orbit coupling is left out. Where an edge is made of the levels of I, other than s levels, it can change that carrier's mass severalfold, and the other values change with the mass.", "Masses are in electron masses, at the polar phonons' energy from each band edge, and α is the Fröhlich coupling. The model leaves out short-range forces, which can trap a carrier whatever its α.", "Here k is in the reciprocal vectors of the cell that is given.", "The remaining notes are on the crystal's structure and ground state.", "r²SCAN binds monovalent Cu in oxides too weakly against divalent Cu and the metal, by about 0.1 eV for each Cu atom in our test against measurement. So it makes Cu₂O unstable against CuO and Cu, though the real one is stable.", "r²SCAN+rVV10 puts Cu's and Ag's filled d levels too high, so such a compound's gap is typically 0.8 to 1.5 eV too narrow, and can close."], "values": {"electron_frohlich_coupling": 3.64, "electron_polaron_binding_meV": 105, "electron_polaron_mass_m_e": 2.7, "hole_frohlich_coupling": null, "hole_polaron_binding_meV": null, "hole_polaron_mass_m_e": null, "mean_longitudinal_polar_phonon_meV": 27}, "structure": {"cell": {"a": 10.955, "b": 4.388, "c": 13.924, "beta": 91.61}, "sites": [["Ba", "2e", 0.0825, 0.25, 0.4045], ["Ba", "2e", 0.202, 0.25, 0.8951], ["Ba", "2e", 0.5922, 0.25, 0.3214], ["Ba", "2e", 0.6685, 0.25, 0.8555], ["Cu", "2e", 0.1665, 0.25, 0.6538], ["Cu", "2e", 0.5668, 0.25, 0.0914], ["O", "2e", 0.0309, 0.25, 0.5811], ["O", "2e", 0.3019, 0.25, 0.7288], ["O", "2e", 0.4439, 0.25, 0.1738], ["O", "2e", 0.7109, 0.25, 0.0334], ["I", "2e", 0.0639, 0.25, 0.1428], ["I", "2e", 0.6505, 0.25, 0.5868]], "relaxed_in": "r²SCAN+rVV10", "starting_structure": "a measured one from the Crystallography Open Database"}, "ground_state": {"method": "r²SCAN+rVV10", "program": "dft", "energy_above_hull_meV_per_atom": 8, "magnetic_order": "none"}, "notes_on_the_results": {"notes": ["ε∞ is 3.77 and ε₀ is 8.09, and 1/ε∞ − 1/ε₀, as a mean over directions, is 0.141. The longitudinal polar modes that screen most lie between 10 and 46 meV. One mean stands for them only roughly.", "Electrons, at a point near k = (0.47, 0.47, −0.46): the conductivity mass is 1.2, and α uses ⟨√m⟩² = 1.2. Summed over the polar modes, α is 3.64, and with a mean phonon of 27 meV the length √(ħ/2mω) is 10.8 Å. The polaron is bound by 105 meV, and its mass is 2.7.", "Holes, at a point near k = (0.5, 0.45, −0.5): their bands are flat in some direction, so they have no mass, and the model doesn't apply."]}, "run_times": {"this_property": ["r²SCAN+rVV10 finite-difference Γ-point phonons with their ground state (24 atoms, 24 k-points): 12 min on 16 vCPUs (Intel Xeon).", "r²SCAN DFPT permittivity and Born charges with their ground state (24 atoms, 24 k-points, further k-points of its own for the field's response): 99 s on 16 vCPUs (Intel Xeon).", "r²SCAN+rVV10 single point with band energies, 6 runs (24 atoms, 16 k-points): from 8 s (bands at 15 k-points) to 2.3 min (bands at 393 k-points) on 16 vCPUs, summing to 4.7 min.", "r²SCAN+rVV10 single point with band energies (24 atoms, 16 k-points, bands at 1 k-point): 32 s on 4 vCPUs (Intel Xeon).", "Together these used 5.0 vCPU-hours."]}}